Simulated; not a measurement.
{"formula": "Ti3IrSe8", "space_group": "R-3m", "property": "electric field gradients and quadrupole couplings", "method": {"name": "r²SCAN+rVV10", "program": "dft", "known_error": "These runs use's own PAW data, which differ from the ground state's."}, "notes": ["The gradients are for atoms at rest. Vzz is the tensor's principal value of largest size. A coupling is the size of eQVzz/h, for the isotope's tabulated quadrupole moment Q (Stone, IAEA, INDC(NDS)-0833, 2021). A site's number counts its element's sites in the structure's order.", "Spin–orbit coupling is left out, which can move the gradients at and beside Ir. In our tests it moved some heavy elements' by next to nothing, and Bi's in Bi₂Se₃ by over half."], "caution": "Some of these results are doubtful; see the notes after them.", "values": {"sites": {"Ti": {"Vzz_1e21_V_per_m2": -3.16, "asymmetry": 0.65, "isotope": "49Ti", "quadrupole_coupling_size_MHz": 18.9, "highest_NQR_line_MHz": 3.87}, "Ir": {"Vzz_1e21_V_per_m2": -15.0, "asymmetry": 0.0, "Vzz_axis": "along c", "isotope": "191Ir", "quadrupole_coupling_size_MHz": 296, "highest_NQR_line_MHz": 148}, "Se1": {"Vzz_1e21_V_per_m2": -9.18, "asymmetry": 0.0}, "Se2": {"Vzz_1e21_V_per_m2": 18.5, "asymmetry": 0.6}}}, "structure": {"cell": {"a": 6.932, "c": 19.068}, "sites": [["Ti", "9d", 0.5, 0, 0.5], ["Ir", "3b", 0, 0, 0.5], ["Se", "6c", 0, 0, 0.2486], ["Se", "18h", 0.165, 0.835, 0.5817]], "relaxed_in": "r²SCAN+rVV10", "starting_structure": "a calculated one from the Alexandria database"}, "ground_state": {"method": "r²SCAN+rVV10", "program": "dft", "energy_above_hull_meV_per_atom": 59, "magnetic_order": "none"}, "notes_on_the_results": {"notes": ["By Löwdin's projections in the DFT code, Ir's d orbitals hold 7.87 electrons, and dxy + dx²−y² − (dxz + dyz)/2 − dz² is −0.03, with z along the axis of Vzz. These counts move charge from anions to cations, so they compare only between sites with like neighbours, and to about 0.03 electron. A positive imbalance makes Vzz more positive, but uneven p orbitals, which aren't counted, often outweigh it.", "The gradient at Ir is less sure than the known error says.", "At Ti, Se1 and Se2, a coarser mesh of k-points may change the gradient by up to a quarter, or by 0.04 × 10²¹ V/m² where it is small."]}, "run_times": {"this_property": ["r²SCAN+rVV10 single point with electric field gradients (12 atoms, 9×9×9 k-mesh): 40 s on 4 vCPUs (Intel Xeon).", "r²SCAN+rVV10 single point with electric field gradients on a coarser k-mesh as a check (12 atoms, 7×7×7 k-mesh): 83 s on 4 vCPUs (Intel Xeon).", "r²SCAN+rVV10 single point (12 atoms, 7×7×7 k-mesh): 13 s on 16 vCPUs (AMD EPYC).", "Together these used 12 vCPU-minutes."]}}